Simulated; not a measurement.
{"formula": "Ba2LaCu3O7", "space_group": "Pmmm", "property": "relaxed structure and formation energy", "method": {"name": "r²SCAN", "program": "dft", "known_error": "On oxides and halides in our tests, it missed measured formation enthalpies by 0.07 eV per atom and volumes by 1% on average. Its competing phases and elements may have used any of our builds. Put on one zero, their energies agreed within 0.13 meV per atom in nine of ten, but about one magnetic run in fifty ended in another state."}, "notes": ["A learned potential took the relaxation's first steps, and DFT finished it. No distortion of lower symmetry was looked for, except any that an order of spins or orbitals brings, so the crystal may be unstable against one.", "The hull is built from a list of measured and predicted phases of these elements, in the same method. Most of those were relaxed by a learned potential and then loosely by DFT, which in a few left the potential's cell as it was.", "In our tests the cohesive energies of 22 transition metals missed by 0.4 eV per atom on average, and a compound carries its elements' errors in proportion.", "The states at the Fermi level are averaged over about 0.1 eV.", "A label such as Cu1 counts that element's sites, in the structure's order.", "The formation energy is relative to bcc Ba, double hcp La, fcc Cu and O₂ molecules.", "Without a U, r²SCAN can turn an insulating oxide or halide with moments into a metal.", "r²SCAN can give a metal moments that are too large, or that the real one lacks, and can choose the wrong order."], "structure": {"cell": {"a": 3.888, "b": 3.912, "c": 11.781}, "sites": [["Ba", "2q", 0, 0, 0.3214], ["La", "1a", 0, 0, 0], ["Cu", "1h", 0.5, 0.5, 0.5], ["Cu", "2t", 0.5, 0.5, 0.1566], ["O", "1d", 0.5, 0, 0.5], ["O", "2r", 0, 0.5, 0.1347], ["O", "2s", 0.5, 0, 0.1337], ["O", "2t", 0.5, 0.5, 0.3436]], "relaxed_in": "r²SCAN", "before_relaxation": {"source": "a calculated one from the Materials Project", "space_group": "Pmmm", "cell": {"a": 3.912, "b": 3.979, "c": 11.901}, "sites": [["Ba", "2q", 0, 0, 0.321], ["La", "1a", 0, 0, 0], ["Cu", "1h", 0.5, 0.5, 0.5], ["Cu", "2t", 0.5, 0.5, 0.1557], ["O", "1d", 0.5, 0, 0.5], ["O", "2r", 0, 0.5, 0.1309], ["O", "2s", 0.5, 0, 0.1337], ["O", "2t", 0.5, 0.5, 0.3424]]}}, "values": {"formation_energy_eV_per_atom": -2.026, "energy_above_hull_meV_per_atom": 5, "cohesive_energy_eV_per_atom": 5.07, "band_gap_eV": 0.0, "states_at_fermi_level_per_eV_per_atom": 0.23, "unenhanced_sommerfeld_coefficient_mJ_per_K2_per_mol_of_atoms": 0.54, "density_g_per_cm3": 6.64, "volume_Å3_per_atom": 13.78, "magnetic_order": "antiferromagnetic", "kind_of_order_is_decided_in_this_method": true, "net_moment_μB_per_formula_unit": 0.0, "dimensions_of_bonding": 3, "is_polar": false, "nearest_neighbours_Å": {"Cu–O": 1.84, "La–O": 2.5, "Ba–O": 2.77}, "neighbours": {"Ba": "10 O (4 at 2.77, 2 at 2.86 and 4 at 2.94 Å)", "La": "8 O (4 at 2.50 and 4 at 2.52 Å) [LaO₈ cube]", "Cu1": "4 O (2 at 1.84 and 2 at 1.96 Å) [CuO₄ square]", "Cu2": "5 O (2 at 1.96, 2 at 1.97 and 1 at 2.20 Å) [CuO₅ square pyramid]", "O1": "2 Cu at 1.96 Å (180° apart) and 4 Ba at 2.86 Å", "O2 and O3": "2 Cu at 1.96 to 1.97 Å (164 to 165° apart), 2 La at 2.50 to 2.52 Å and 2 Ba at 2.94 Å", "O4": "2 Cu at 1.84 and 2.20 Å (180° apart) and 4 Ba at 2.77 Å"}, "shortest_distances_of_other_pairs_Å": {"La–Cu": 3.32, "Ba–Cu": 3.37, "Cu–Cu": 3.69, "Ba–La": 3.79, "Ba–Ba": 3.89, "La–La": 3.89}, "lowest_mixture_of_other_formulas": [{"formula": "Ba2LaCu4O8", "space_group": "Cmmm", "share_of_atoms": 0.641, "formation_energy_eV_per_atom": -1.875, "structure_is_by_analogy": true}, {"formula": "BaLa2CuO5", "space_group": "P4/mbm", "share_of_atoms": 0.154, "formation_energy_eV_per_atom": -2.884, "structure_is_from": "our own calculations"}, {"formula": "Ba4Cu2O7", "space_group": "P2_1/c", "share_of_atoms": 0.111, "formation_energy_eV_per_atom": -2.115, "structure_is_by_analogy": true}, {"formula": "Ba2Cu3O6", "space_group": "P2/m", "share_of_atoms": 0.094, "formation_energy_eV_per_atom": -1.609, "structure_is_from": "Alexandria"}], "energy_above_that_mixture_meV_per_atom": 5}, "notes_on_the_results": {"notes": ["Through its 10 O, Ba shares faces with 4 Ba, 1 La and 4 Cu, edges with 1 Ba and 4 Cu, and corners with 6 Ba and 4 La. Through its 8 O, La shares faces with 2 Ba, edges with 4 La and 8 Cu, and corners with 8 Ba. Through its 4 O, Cu1 shares edges with 8 Ba, and corners with 4 Cu (Cu–O–Cu 180°). Through its 5 O, Cu2 shares faces with 4 Ba, edges with 4 La, and corners with 5 Cu (Cu–O–Cu 164 to 180°).", "Learned potentials relaxed some other structures of this formula and put them higher, and DFT didn't calculate them, so one may still be lower. The nearest is in space group P4mm, and is estimated to lie about 50 meV per atom higher.", "The relaxed crystal is itself among the listed phases, one from the Materials Project, and the Materials Project or the COD lists a sample in its space group."]}, "run_times": {"relaxation_and_ground_state": ["r²SCAN single point, 6 runs (13 atoms): from 14 s (144 k-points, light settings) to 53 s (144 k-points, spin-polarised, light settings) on 4 vCPUs (AMD EPYC), summing to 2.5 min.", "r²SCAN single point, 8 runs: from 10 s (26 atoms, 72 k-points, spin-polarised, light settings) to 25 s (26 atoms, 243 k-points, spin-polarised) on 16 vCPUs (AMD EPYC), summing to 2.3 min.", "r²SCAN relaxation, 5 runs (spin-polarised): from 22 s (13 atoms, 200 k-points, 5 steps) to 30 s (13 atoms, 200 k-points, 6 steps) on 16 vCPUs (AMD EPYC), summing to 2.0 min.", "r²SCAN single point with band energies (26 atoms, 243 k-points, bands at 110 k-points, spin-polarised): 53 s on 16 vCPUs (AMD EPYC).", "Together these used 93 vCPU-minutes."]}}